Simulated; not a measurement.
{"formula": "Mg2CdTe3", "space_group": "Cc", "property": "Seebeck coefficient against doping and temperature", "of": {"carriers": "holes"}, "method": {"name": "Boltzmann equation at a constant relaxation time, on HSE06's bands with spin–orbit coupling, as our own script fitted them to its levels and r²SCAN's", "program": "The DFT code and BoltzTraP2 26.3.1"}, "notes": ["BoltzTraP2 interpolated the bands from 189 k-points that symmetry leaves distinct, and misses further points near the edges by about 1 meV.", "Each mass is that of one parabolic band with as many holes and the same conductivity or Seebeck coefficient.", "The values without an axis are for grains of all orientations side by side. In so low a symmetry the axes are the conductivity's principal ones, which are found anew at each doping and temperature.", "While one sign of carrier conducts, the coefficient depends on how the relaxation time changes with energy, and not on its length. The second set of values has scattering in proportion to the density of states, which in doped crystals missed measurements by more, nearly always falling short, and sometimes had the wrong sign.", "The highest power factor is sought among the dopings of 10¹⁷ to 10²¹ per cm³ that give the coefficient the carriers' own sign, and leave the Fermi level within 0.5 eV of the gap.", "Doping only moves the Fermi level in the static crystal's bands, which is crude at 10²¹ per cm³. Phonon drag and polarons are left out, and whether the crystal can be so doped or so heated isn't calculated.", "The remaining notes are on the crystal's structure and ground state.", "The gap in r²SCAN+rVV10 is typically 20 to 30% too narrow, by our tests.", "With spin–orbit coupling a gap in r²SCAN+rVV10 is usually too narrow, so it needn't be nearer the real one than the gap without."], "caution": "Some of these results are doubtful; see the notes after them.", "values": {"net_doping_per_cm3": [1e+18, 1e+19, 1e+20, 1e+21], "seebeck_coefficient_microvolt_per_K": {"300 K": [519, 323, 144, 42], "600 K": [614, 416, 226, 76], "900 K": [668, 470, 276, 105]}, "seebeck_coefficient_with_scattering_by_density_of_states_microvolt_per_K": {"300 K": [460, 267, 101, 16], "600 K": [555, 358, 171, 33], "900 K": [607, 409, 217, 53]}, "seebeck_coefficient_by_axis_microvolt_per_K": {"best conducting": {"300 K": [518, 322, 145, 41], "600 K": [615, 417, 227, 78], "900 K": [669, 471, 277, 109]}, "second": {"300 K": [520, 324, 145, 44], "600 K": [615, 418, 227, 81], "900 K": [671, 473, 279, 106]}, "third": {"300 K": [521, 324, 144, 39], "600 K": [612, 415, 224, 70], "900 K": [664, 466, 271, 99]}}, "conductivity_over_relaxation_time_1e18_per_ohm_m_s": {"300 K": [0.036, 0.36, 3.5, 30], "600 K": [0.034, 0.34, 3.3, 28], "900 K": [0.031, 0.31, 3.1, 26]}, "conductivity_over_relaxation_time_by_axis_1e18_per_ohm_m_s": {"best conducting": {"300 K": [0.037, 0.37, 3.6, 31], "600 K": [0.035, 0.35, 3.4, 30], "900 K": [0.033, 0.32, 3.2, 28]}, "second": {"300 K": [0.036, 0.36, 3.5, 30], "600 K": [0.034, 0.34, 3.3, 29], "900 K": [0.031, 0.31, 3.1, 27]}, "third": {"300 K": [0.035, 0.35, 3.5, 29], "600 K": [0.033, 0.33, 3.3, 27], "900 K": [0.03, 0.3, 3.0, 24]}}, "fermi_level_below_the_valence_band_top_eV": {"300 K": [-0.09, -0.03, 0.06, 0.26], "600 K": [-0.24, -0.11, 0.02, 0.25], "900 K": [-0.41, -0.23, -0.04, 0.23]}, "conductivity_mass_in_electron_masses": {"300 K": [0.78, 0.78, 0.8, 0.94], "600 K": [0.83, 0.83, 0.84, 0.99], "900 K": [0.9, 0.9, 0.91, 1.1]}, "seebeck_mass_in_electron_masses": {"300 K": [1.2, 1.2, 1.2, 1.4], "600 K": [1.3, 1.3, 1.3, 1.3], "900 K": [1.3, 1.3, 1.3, 1.3]}, "highest_power_factor_over_relaxation_time_1e10_W_per_m_K2_s": {"300 K": 7.4, "600 K": 21, "900 K": 33}, "doping_at_that_power_factor_per_cm3": {"300 K": 1e+20, "600 K": 3e+20, "900 K": 5e+20}, "seebeck_coefficient_at_that_power_factor_microvolt_per_K": {"300 K": 132, "600 K": 138, "900 K": 157}, "gap_of_these_bands_eV": 2.42}, "structure": {"cell": {"a": 7.914, "b": 13.713, "c": 7.921, "beta": 109.45}, "sites": [["Mg", "4a", 0, 0.0831, 0], ["Mg", "4a", 0.0017, 0.2495, 0.5001], ["Cd", "4a", 0.0016, 0.4161, 1.0007], ["Te", "4a", 0.3733, 0.0853, 0.122], ["Te", "4a", 0.3748, 0.2524, 0.6272], ["Te", "4a", 0.3806, 0.4166, 0.1272]], "relaxed_in": "r²SCAN+rVV10", "starting_structure": "a calculated one from the Alexandria database"}, "ground_state": {"method": "r²SCAN+rVV10", "program": "dft", "energy_above_hull_meV_per_atom": 2, "magnetic_order": "none"}, "notes_on_the_results": {"notes": ["The bands are r²SCAN's, corrected by a fit to HSE06's own levels at 36 k-points. Near the edges the fit misses a point that is left out of it by about 2 meV, on average.", "The bands have a gap of 2.42 eV, against a gap of 2.19 eV in r²SCAN with spin–orbit coupling.", "Within 0.3 eV of their top, the valence bands have maxima at Γ (one valley, shared by 2 bands)."], "on_the_method": {"known_error": "In our only tests with gaps over 1 eV in r²SCAN, on three oxides and TiCoSb, whose gaps reach 2.2 eV, it fell short of all 14 measured coefficients, typically by a third."}}, "run_times": {"this_property": ["r²SCAN single point, 2 runs (12 atoms): 36 s (3×3×3 k-mesh) and 56 s (96 k-points) on 4 vCPUs (Intel Xeon Platinum 8488C).", "r²SCAN single point with band energies, 2 runs (12 atoms, 3×3×3 k-mesh): 12 s (bands at 5 k-points) and 37 s (bands at 80 k-points) on 4 vCPUs (AMD EPYC 9R45).", "r²SCAN+SOC single point with band energies, 6 runs (12 atoms, 3×3×3 k-mesh): from 22 s (bands at 5 k-points) to 73 s (bands at 60 k-points) on 16 vCPUs (AMD EPYC), summing to 5.1 min.", "Gaussian-process model of a hybrid's correction to the bands, 3 runs: 1 to 2 s each on 4 vCPUs (AMD EPYC), summing to 5 s.", "HSE06+SOC single point with band energies, 3 runs (12 atoms, 12 k-points, light settings): from 3.0 min (bands at 9 k-points) to 4.3 min (bands at 12 k-points) on 32 vCPUs (AMD EPYC), summing to 11 min.", "BoltzTraP2, band interpolation and Boltzmann transport (12 atoms, 18 bands, 189 irreducible k-points): 14 s on 4 vCPUs (AMD EPYC).", "BoltzTraP2, band interpolation and search for valleys (12 atoms, 18 bands, 189 irreducible k-points): 7 s on 4 vCPUs (AMD EPYC).", "Together these used 7.5 vCPU-hours."]}}